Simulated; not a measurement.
{"formula": "KYTe2", "space_group": "R-3m", "property": "relaxed structure and formation energy", "method": {"name": "r²SCAN+rVV10", "program": "dft", "known_error": "On compounds with a large volume per atom in our tests, it missed measured formation enthalpies by 0.06 eV per atom and volumes by 1.7% on average. Its competing phases and elements may have used one too. Put on one zero, their energies agreed within 0.13 meV per atom in nine of ten, but about one magnetic run in fifty ended in another state."}, "notes": ["A learned potential took the relaxation's first steps, and DFT finished it. No distortion of lower symmetry was looked for, except any that an order of spins or orbitals brings, so the crystal may be unstable against one.", "The values with spin–orbit coupling rest on a further run, with no atom moved. All the others leave it out.", "The hull is built from a list of measured and predicted phases of these elements, in the same method. Most of those were relaxed by a learned potential and then loosely by DFT, which in a few left the potential's cell as it was.", "In our tests the cohesive energies of 22 transition metals missed by 0.4 eV per atom on average, and a compound carries its elements' errors in proportion.", "The formation energy is relative to bcc K, hcp Y (ferromagnetic in r²SCAN+rVV10, unlike the real metal; the moments lower that metal by about 40 meV per Y atom) and trigonal Te.", "The gap in r²SCAN+rVV10 is typically 20 to 30% too narrow, by our tests.", "With spin–orbit coupling a gap in r²SCAN+rVV10 is usually too narrow, so it needn't be nearer the real one than the gap without."], "values": {"formation_energy_eV_per_atom": -1.666, "energy_above_hull_meV_per_atom": 0, "cohesive_energy_eV_per_atom": 4.23, "band_gap_eV": 1.6, "gap_is_direct": false, "least_direct_gap_eV": 2.54, "density_g_per_cm3": 4.55, "volume_Å3_per_atom": 34.95, "magnetic_order": "none", "formation_energy_with_spin_orbit_eV_per_atom": -1.658, "band_gap_with_spin_orbit_eV": 1.31, "least_direct_gap_with_spin_orbit_eV": 2.24, "dimensions_of_bonding": 3, "is_polar": false, "nearest_neighbours_Å": {"Y–Te": 3.1, "K–Te": 3.48}, "neighbours": {"K": "6 Te at 3.48 Å [KTe₆ octahedron, angles 80 to 100°]", "Y": "6 Te at 3.10 Å [YTe₆ octahedron]", "Te": "3 Y at 3.10 Å and 3 K at 3.48 Å"}, "lowest_mixture_of_other_formulas": [{"formula": "Y2Te3", "space_group": "Fddd", "share_of_atoms": 0.625, "formation_energy_eV_per_atom": -1.685, "structure_is_from": "the Materials Project"}, {"formula": "K2Te", "space_group": "Fm-3m", "share_of_atoms": 0.375, "formation_energy_eV_per_atom": -1.205, "structure_is_from": "the Materials Project"}], "energy_above_that_mixture_meV_per_atom": -161}, "structure": {"cell": {"a": 4.464, "c": 24.301}, "sites": [["K", "3a", 0, 0, 0], ["Y", "3b", 0, 0, 0.5], ["Te", "6c", 0, 0, 0.2373]], "relaxed_in": "r²SCAN+rVV10", "before_relaxation": {"source": "a calculated one from the Materials Project", "space_group": "R-3m", "cell": {"a": 4.495, "c": 24.501}, "sites": [["K", "3a", 0, 0, 0], ["Y", "3b", 0, 0, 0.5], ["Te", "6c", 0, 0, 0.2367]]}}, "notes_on_the_results": {"notes": ["Through its 6 Te, Y shares edges with 6 Y. That count leaves out K.", "Another structure of this formula, one built by analogy with a form of RbYTe₂, in space group P6_3/mmc, lies 9 meV per atom above the crystal.", "The relaxed crystal is itself among the listed phases, one from the Materials Project, and the Materials Project or the COD lists a sample in its space group.", "No moments survive from a start with parallel spins.", "The band gap is indirect, from Γ to the zone-boundary point k = (0, 0.5, 1). The least direct gap lies at Γ. Here k is in the reciprocal axes of the conventional cell."]}, "run_times": {"relaxation_and_ground_state": ["r²SCAN+rVV10 single point, 3 runs (4 atoms): from 5 s (49 k-points) to 8 s (338 k-points) on 4 vCPUs (AMD EPYC), summing to 19 s.", "r²SCAN+rVV10 relaxation (4 atoms, 64 k-points, 5 steps): 10 s on 4 vCPUs (AMD EPYC).", "r²SCAN+rVV10 single point with band energies, 2 runs (4 atoms, 64 k-points): 5 s (bands at 8 k-points) and 6 s (bands at 51 k-points) on 4 vCPUs (AMD EPYC).", "r²SCAN+rVV10+SOC single point with band energies (4 atoms, 49 k-points, bands at 9 k-points): 5 s on 4 vCPUs (AMD EPYC).", "r²SCAN+rVV10+SOC single point with band energies (4 atoms, 49 k-points, with a search for the band edges over many further k-points): 8 s on 16 vCPUs (Intel Xeon).", "Together these used 5.1 vCPU-minutes."]}}